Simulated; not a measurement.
{"formula": "MnAu4", "space_group": "I4/m", "property": "Bader charges", "method": {"name": "r²SCAN, with Bader's analysis of the density", "program": "our DFT code", "known_error": "In our tests on over 100 crystals, our DFT code's and VASP's mean charges of an element differed by 0.01 e in the median, and by about 0.3 e at most, in perchlorates, where our DFT code's match a calculation with all the electrons."}, "notes": ["A Bader charge is not an oxidation state: in a salt it's usually smaller, and in an alloy it also counts how the atoms share the space.", "Our own script averages the atoms' charges, and gives any maximum of the density on a bond between two like atoms of a non-metal or metalloid to those atoms.", "Electrons between the atoms, as in an electride, count as an atom's unless the density has a maximum there.", "The values leave out spin–orbit coupling.", "The remaining notes are on the crystal's structure and ground state.", "r²SCAN can give a metal moments that are too large, or that the real one lacks, and can choose the wrong order."], "structure": {"cell": {"a": 6.516, "c": 4.016}, "sites": [["Mn", "2a", 0, 0, 0], ["Au", "8h", 0.2045, 0.3983, 0]], "relaxed_in": "r²SCAN", "starting_structure": "a calculated one from the Materials Project"}, "values": {"mean_charges_e": {"Mn": 1.09, "Au": -0.27}, "mean_basin_volumes_Å3": {"Mn": 11.1, "Au": 18.6}}, "ground_state": {"method": "r²SCAN", "program": "our DFT code", "energy_above_hull_meV_per_atom": 0, "magnetic_order": "ferromagnetic"}, "run_times": {"this_property": ["Our DFT code, r²SCAN single point with Bader charges (5 atoms, 1,280 k-points, spin-polarised): 70 s on 4 vCPUs (Intel Xeon)."]}}